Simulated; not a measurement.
{"formula": "Sc5In2Ga2", "space_group": "Cmce", "property": "Bader charges", "method": {"name": "r²SCAN, with Bader's analysis of the density", "program": "our DFT code", "known_error": "In our tests on over 100 crystals, our DFT code's and VASP's mean charges of an element differed by 0.01 e in the median, and by about 0.3 e at most, in perchlorates, where our DFT code's match a calculation with all the electrons."}, "notes": ["A Bader charge is not an oxidation state: in a salt it's usually smaller, and in an alloy it also counts how the atoms share the space.", "Our own script averages the atoms' charges, and gives any maximum of the density on a bond between two like atoms of a non-metal or metalloid to those atoms.", "Electrons between the atoms, as in an electride, count as an atom's unless the density has a maximum there."], "caution": "The crystal's structure or ground state is in some doubt; see the notes after the results.", "values": {"mean_charges_e": {"Sc": 1.43, "In": -1.59, "Ga": -1.99}, "mean_basin_volumes_Å3": {"Sc": 13.2, "In": 36.8, "Ga": 29.6}}, "structure": {"cell": {"a": 15.057, "b": 7.353, "c": 7.18}, "sites": [["Sc", "4a", 0, 0, 0], ["Sc", "16g", 0.1264, 0.1846, 0.3208], ["In", "8d", 0.2211, 0, 0], ["Ga", "8f", 0, 0.1208, 0.6231]], "relaxed_in": "r²SCAN", "starting_structure": "a calculated one from the Alexandria database"}, "ground_state": {"method": "r²SCAN", "program": "our DFT code", "energy_above_hull_meV_per_atom": 57, "magnetic_order": "ferromagnetic", "kind_of_order_is_decided_in_this_method": false}, "notes_on_the_results": {"notes": ["The remaining notes are on the crystal's structure and ground state.", "The magnetic order is undecided, since the lowest states are too close to rank with confidence. DFT often gives a metal weak moments that the real one lacks, so this one's may not be real."]}, "run_times": {"this_property": ["Our DFT code, r²SCAN single point with Bader charges (18 atoms, 256 k-points, spin-polarised): 1.8 min on 16 vCPUs (Intel Xeon)."]}}